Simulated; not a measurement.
{"step": "CH2N* → CH2* + N*", "face": "CsCl-type RuSi(110)", "about": "Part of a network of reactions for the thermal atomic layer deposition of RuSi on itself. The slab was cut from the crystal at rev-vdW-DF2's lattice (a = 2.931 Å), and is 6.3 Å thick, with its lowest 50% of atoms held and Ru and Si outermost. In rev-vdW-DF2 it had the lowest surface energy of 8 endings of 5 low-index faces that aren't polar, each in its smallest cell, at chemical potentials midway between those of the film's equilibria with its two neighbouring solids. In rev-vdW-DF2's tests of this slab with Cl, CO and an adatom, a finer k-mesh than the energies' moved an energy of adsorption by up to 0.03 eV (1.5%), a wider cell (where the site was the same) by 0.02 eV (1.1%), and more held layers by 0.04 eV (2.2%), where the percentages are of those energies' mean size. The film is taken to be this form of the crystal, though it may grow in another, or be amorphous.", "method": "Plane-wave PAW DFT in our DFT code. rev-vdW-DF2 made the structures and vibrations, from starts that learned potentials proposed, and r²SCAN+rVV10, optB88-vdW and RPBE are single points on those structures. optB88-vdW is close kin to rev-vdW-DF2, so their agreement shows little, and RPBE has no dispersion, so it binds large fragments too weakly. A star marks what is adsorbed. Each fragment is alone in its cell on a clean face, where a film that grows is crowded and rough. Energies are electronic, with no zero-point energy unless they say so. The slab is Ru32Si32, with its lowest 32 atoms held, in a cell of 0.97 nm² by 22.5 Å, with a dipole correction. Its k-mesh is 2×2 shifted for structures and 3×3 for energies, which are extrapolated from a Gaussian smearing of 0.2 eV. Each energy had a search for lower electronic states. rev-vdW-DF2's also tested for a magnet, and the other methods have spin only where it found one. Wavenumbers are with the slab held still, so by the reduced mass the stretch of a bond to one of its atoms is too low, by up to about half where that atom is much the lighter. Reactants and products are each at their lowest found, and apart, from runs that aren't among those timed here. Atoms count as bonded within 1.22 times the sum of their covalent radii plus 0.1 Å, and hollows of different stacking aren't told apart.", "search": "The learned potential PET-MAD began 18 scans and 40 guesses with the bonds half made, and refined the lowest, which it also tried at 24 other places. Another learned potential climbed from 32 copies of the lowest tops. DFT tried 2 of the lowest paths, and a lower one may exist. Moves between sites and conformers are taken to be faster than the step. One calculator jumped between all these structures, which is the likely cause of any warning on its trajectory's energy.", "known_errors": ["Against 15 barriers of small molecules on Ru, Rh, Ir and NiAl, derived from measurements (three are those of functionals that match molecular beams, one of them RPBE), the mean absolute error was 0.41 eV (46% of the mean size) in rev-vdW-DF2, 0.50 (55%) in r²SCAN+rVV10, 0.35 (39%) in optB88-vdW and 0.16 (18%) in RPBE. On average rev-vdW-DF2 put the 7 from the gas 0.56 eV (77%) too low, the 5 splittings on the surface 0.29 eV (31%) too low and the 3 recombinations 0.28 eV (22%) too high. In rev-vdW-DF2, 29 differences between them of over 0.2 eV (0.87 on average) were 58% off, and 86% had the right sign. So rev-vdW-DF2 missed our pass mark (0.2 eV and 25%, with differences under 50% off and 85% right in sign). RPBE met it. Trends between faces are barely tested. No measured case had a halogen, a precursor or a large ligand, or was on Mo or a silicide.", "A random 162 steps were searched again on PET-MAD alone, about three times as hard and from another seed. In rev-vdW-DF2 its top was over 0.1 eV lower (about 14% of a typical barrier) in 24, and that much higher in 11. Only 10 of the lower ones were converged saddles that lead to the products, and those were at most 0.5 eV lower.", "As a test of the program alone, VASP made r²SCAN+rVV10 single points on the same structures for 1099 steps of smaller fragments without spin. Its barriers differed from our DFT code's by a mean 0.004 eV (0.6% of their mean size), and by at most 0.03."], "outcome": "The top is a saddle that was converged on DFT's forces, with a negative curvature along its mode. DFT relaxations from its two sides gave the structures before and after it. Those could stop at 0.05 eV/Å, so either may be a shelf and no true minimum.", "top_above_the_reactants_eV": {"rev-vdW-DF2": 2.12, "r²SCAN+rVV10": 2.23, "optB88-vdW": 2.1, "RPBE": 2.15, "range": "0.13 eV, 6% of their mean size (0.13 eV without RPBE)"}, "reaction_energy_eV": {"rev-vdW-DF2": 0.97, "r²SCAN+rVV10": 0.95, "optB88-vdW": 0.96, "RPBE": 1.11, "range": "0.16 eV, 16% of their mean size (0.02 eV without RPBE)", "signs": "agree"}, "rates": {"about": "By transition-state theory, at kT/h over the highest in free energy of the top and the two sides, with no tunnelling, diffusion or count of equivalent paths. Where two fragments meet, a constant is per site, and is to be multiplied by both coverages. The adsorbate's atoms vibrate harmonically on a rigid slab, with imaginary modes and those under 50 cm⁻¹ raised to that, which understates the entropy of what is loosely bound.", "°C": [200, 300, 400], "forward": {"rev-vdW-DF2_zero_point_change_to_the_top_eV": -0.1, "rev-vdW-DF2_prefactor_over_the_top_at_300_°C_per_s": "8.2e+12", "log10_rate_constant_per_s": {"rev-vdW-DF2": [-8.7, -4.9, -2.2], "r²SCAN+rVV10": [-9.8, -5.8, -3.0], "optB88-vdW": [-8.4, -4.7, -2.0], "RPBE": [-9.0, -5.1, -2.4], "range": [1.4, 1.1, 1.0], "range_without_RPBE": [1.4, 1.1, 1.0]}}, "backward": {"rev-vdW-DF2_zero_point_change_to_the_top_eV": 0.01, "rev-vdW-DF2_prefactor_over_the_top_at_300_°C_per_s": "8.8e+12", "log10_rate_constant_per_s": {"rev-vdW-DF2": [0.4, 2.6, 4.2], "r²SCAN+rVV10": [-0.9, 1.6, 3.3], "optB88-vdW": [0.7, 2.8, 4.4], "RPBE": [1.7, 3.7, 5.1], "range": [2.6, 2.1, 1.8], "range_without_RPBE": [1.6, 1.2, 1.1]}}}, "in_rev-vdW-DF2": {"apart": {"CH2N*": "C to 1 Ru; N to 2 Ru and 1 Si", "CH2*": "C to 2 Ru and 1 Si; H to 1 Ru", "N*": "N to 2 Ru and 1 Si"}, "along_the_path": {"before": {"eV_against_the_top_on_the_structures_mesh": -2.12, "parting_C1–N4_Å": 1.37, "bonded": "C to 1 Ru; N to 2 Ru and 1 Si"}, "top": {"eV_against_the_top_on_the_structures_mesh": 0.0, "parting_C1–N4_Å": 1.94, "bonded": "C to 1 Ru and 1 Si; N to 2 Ru and 1 Si"}, "after": {"eV_against_the_top_on_the_structures_mesh": -1.16, "parting_C1–N4_Å": 2.88, "bonded": "C to 2 Ru and 1 Si; H to 1 Ru; N to 2 Ru and 1 Si"}}, "at_the_top": {"bonds_to_the_slab_Å": {"C1–Si(s)": [1.98], "C1–Ru(s)": [2.26], "N4–Si(s)": [1.76], "N4–Ru(s)": [2.03, 2.08]}, "own_bonds_Å": {"C1–H2": 1.1, "C1–H3": 1.09}, "bader_charge_e": -1.75, "bader_charges_e": {"C1": -0.63, "H2": 0.07, "H3": 0.1, "N4": -1.28}, "work_function_eV": {"clean": 5.14, "with_it": 4.78}, "d_band_centre_of_the_bonded_atoms_when_clean_eV": -1.33, "largest_move_of_a_slab_atom_Å": 0.33, "wavenumbers_cm-1": "499i 265 326 458 483 540 638 800 889 1312 2975 3057", "structure_Å": "C1 0.00 0.00 1.68; H2 -0.47 0.75 2.34; H3 0.36 -0.84 2.28; N4 -1.24 -1.28 0.92; Si(s) 1.30 0.34 0.24; Ru(s) -1.29 0.47 -0.11; Si(s) -0.11 -2.21 -0.06; Ru(s) -2.96 -1.87 -0.09"}}, "run_times": ["a search for a fragment's poses with the learned potential PET-MAD (68 atoms): 117 s on 16 vCPUs (AMD EPYC).", "a search for a step's saddles with the learned potential PET-MAD (68 atoms): 641 s on 16 vCPUs (AMD EPYC).", "rev-vdW-DF2 search for a saddle and its ends in our DFT code, with the learned potential PET-MAD choosing the steps (68 atoms): 358 s on 16 vCPUs (AMD EPYC).", "rev-vdW-DF2 relaxation of a slab in our DFT code (64 atoms): 22 s on 16 vCPUs (AMD EPYC).", "rev-vdW-DF2 single point on a slab in our DFT code, with a search for lower electronic states, 3 runs (64 to 68 atoms): 13 to 196 s each on 16 vCPUs (AMD EPYC).", "r²SCAN+rVV10 single point on a slab in our DFT code, with a search for lower electronic states, 2 runs (64 to 68 atoms): 57 to 104 s each on 16 vCPUs (AMD EPYC).", "optB88-vdW single point on a slab in our DFT code, with a search for lower electronic states, 2 runs (64 to 68 atoms): 25 to 29 s each on 16 vCPUs (AMD EPYC).", "RPBE single point on a slab in our DFT code, with a search for lower electronic states, 2 runs (64 to 68 atoms): 15 to 74 s each on 16 vCPUs (AMD EPYC, Intel Xeon).", "searches for saddles and their ends with a learned potential, and not DFT (68 atoms): 5 s on one shared H100.", "rev-vdW-DF2 force constants of an adsorbate by finite differences in our DFT code (68 atoms): 938 s on 16 vCPUs (Intel Xeon)."]}